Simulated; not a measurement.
{"formula": "La2Pt4InAl3", "space_group": "P-4m2", "property": "relaxed structure and formation energy", "method": {"name": "r²SCAN", "program": "our DFT code", "known_error": "On alloys and other crystals with few anions or none in our tests, it missed measured formation enthalpies by 0.05 eV per atom and volumes by 1.5% on average. Its competing phases and elements may have used any of our builds. Put on one zero, their energies agreed within 0.13 meV per atom in nine of ten, but about one magnetic run in fifty ended in another state."}, "notes": ["A learned potential took the relaxation's first steps, and DFT finished it. No distortion of lower symmetry was looked for, except any that an order of spins or orbitals brings, so the crystal may be unstable against one.", "The values with spin–orbit coupling rest on a further run, with no atom moved. All the others leave it out. In our tests on six compounds, our DFT code and VASP differed by 0.01 eV per atom on average in the coupling's effect on the formation energy.", "The hull is built from a list of measured and predicted phases of these elements, in the same method. Most of those were relaxed by a learned potential and then loosely by DFT, which in a few left the potential's cell as it was.", "In our tests the cohesive energies of 22 transition metals missed by 0.4 eV per atom on average, and a compound carries its elements' errors in proportion.", "The states at the Fermi level are averaged over about 0.1 eV.", "A label such as Pt1 counts that element's sites, in the structure's order.", "Our list of phases has no other structure of this formula, so none was compared."], "structure": {"cell": {"a": 4.42, "c": 10.39}, "sites": [["La", "2g", 0, 0.5, 0.2444], ["Pt", "1a", 0, 0, 0], ["Pt", "1b", 0.5, 0.5, 0], ["Pt", "2g", 0, 0.5, 0.6455], ["In", "1c", 0.5, 0.5, 0.5], ["Al", "1d", 0, 0, 0.5], ["Al", "2g", 0, 0.5, 0.8823]], "relaxed_in": "r²SCAN", "before_relaxation": {"source": "a calculated one from the Alexandria database", "space_group": "P-4m2", "cell": {"a": 4.392, "c": 10.641}, "sites": [["La", "2g", 0, 0.5, 0.245], ["Pt", "1a", 0, 0, 0], ["Pt", "1b", 0.5, 0.5, 0], ["Pt", "2g", 0, 0.5, 0.6471], ["In", "1c", 0.5, 0.5, 0.5], ["Al", "1d", 0, 0, 0.5], ["Al", "2g", 0, 0.5, 0.8809]]}}, "values": {"formation_energy_eV_per_atom": -1.12, "energy_above_hull_meV_per_atom": 36, "cohesive_energy_eV_per_atom": 5.5, "band_gap_eV": 0.0, "states_at_fermi_level_per_eV_per_atom": 0.67, "unenhanced_sommerfeld_coefficient_mJ_per_K2_per_mol_of_atoms": 1.58, "density_g_per_cm3": 10.26, "volume_Å3_per_atom": 20.3, "magnetic_order": "none", "formation_energy_with_spin_orbit_eV_per_atom": -1.103, "band_gap_with_spin_orbit_eV": 0.0, "states_at_fermi_level_with_spin_orbit_per_eV_per_atom": 0.63, "dimensions_of_bonding": 3, "is_polar": false, "nearest_neighbours_Å": {"Pt–Al": 2.46, "Pt–In": 2.68, "La–Pt": 3.33}, "neighbours": {"La": "8 Pt (4 at 3.33 and 4 at 3.37 Å), 6 Al (4 at 3.39 and 2 at 3.45 Å) and 2 In at 3.45 Å", "Pt1 and Pt2": "4 Al at 2.53 Å, 4 Pt at 3.13 Å and 4 La at 3.37 Å", "Pt3": "3 Al (1 at 2.46 and 2 at 2.68 Å), 2 In at 2.68 Å and 4 La at 3.33 Å", "In": "4 Pt at 2.68 Å, 4 Al at 3.13 Å and 4 La at 3.45 Å [distorted cuboctahedron]", "Al1": "4 Pt at 2.68 Å, 4 In at 3.13 Å and 4 La at 3.45 Å [distorted cuboctahedron]", "Al2": "5 Pt (1 at 2.46 and 4 at 2.53 Å) and 4 La at 3.39 Å"}, "shortest_distances_of_other_pairs_Å": {"Al–Al": 3.97}, "lowest_mixture_of_other_formulas": [{"formula": "LaPt2Al2", "space_group": "I4/mmm", "share_of_atoms": 0.5, "formation_energy_eV_per_atom": -1.206, "structure_is_from": "Alexandria"}, {"formula": "LaPtIn", "space_group": "P-62m", "share_of_atoms": 0.3, "formation_energy_eV_per_atom": -1.104, "structure_is_from": "the Materials Project"}, {"formula": "PtAl", "space_group": "P2_13", "share_of_atoms": 0.2, "formation_energy_eV_per_atom": -1.11, "structure_is_from": "the Materials Project"}], "energy_above_that_mixture_meV_per_atom": 36}, "notes_on_the_results": {"notes": ["The formation energy is relative to double hcp La, fcc Pt, tetragonal In and fcc Al.", "No lower state came from starting with parallel or opposed spins."]}, "run_times": {"relaxation_and_ground_state": ["The learned potential PET-MAD, first guess at the structure, which DFT may not use (10 atoms): 13 s on 4 vCPUs (Intel Xeon).", "Our DFT code, r²SCAN single point, 8 runs (10 atoms): from 12 s (196 k-points, light settings) to 32 s (192 k-points, spin-polarised, light settings) on 4 vCPUs (AMD EPYC), summing to 2.9 min.", "Our DFT code, r²SCAN single point, 4 runs (20 atoms, spin-polarised, light settings): from 17 s (98 k-points) to 26 s (96 k-points) on 16 vCPUs (AMD EPYC), summing to 79 s.", "Our DFT code, r²SCAN relaxation (10 atoms, 196 k-points, 6 steps): 12 s on 16 vCPUs (AMD EPYC).", "Our DFT code, r²SCAN single point with band energies (10 atoms, 256 k-points, bands at 115 k-points): 16 s on 16 vCPUs (AMD EPYC).", "Our DFT code, r²SCAN single point with density of states (10 atoms, 147 k-points, 1,176-point k-mesh for the density of states): 11 s on 16 vCPUs (AMD EPYC).", "Our DFT code, r²SCAN+SOC single point with density of states (10 atoms, 147 k-points, 1,176-point k-mesh for the density of states): 38 s on 16 vCPUs (AMD EPYC).", "Together these used 54 vCPU-minutes."]}}